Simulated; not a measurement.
{"formula": "CaNiSn2", "space_group": "Cmcm", "property": "surface energy and work function", "of": {"face": "(0 0 1)", "termination": "Sn, with CaNi at 1.49 Å beneath it as cut"}, "method": {"name": "r²SCAN on a slab", "program": "dft", "known_error": "In our r²SCAN tests, work functions were 0.2 eV too low on average and up to 0.7 (37 faces of 16 crystals), and five elements' mean surface energies within 21% of measurement; compounds' are untested."}, "notes": ["The slab has no spin, so any moment that Ni would take up at the face is left out.", "The surface stress is rough: in our test on one face of a metal, it went from 0.8 to 1.9 N/m with the mesh and the thickness.", "The cut breaks 16.8 Ca–Sn (3.19 Å), 8.4 Ni–Sn (2.68 Å), 8.4 Sn–Sn (3.15 Å) and 4.2 Ca–Ca (3.90 Å) bonds per nm², for the two new faces together.", "The slab is bare and stoichiometric. A learned potential (PET-OMat) chose its cut and starting positions, from which r²SCAN relaxed it. A reconstruction may have been missed, and no other thickness was tried.", "The values leave out spin–orbit coupling."], "structure": {"cell": {"a": 4.209, "b": 11.281, "c": 7.31}, "sites": [["Ca", "4c", 0, 0.0598, 0.25], ["Ni", "4c", 0, 0.7902, 0.25], ["Sn", "8f", 0, 0.3492, 0.0467]], "relaxed_in": "r²SCAN", "starting_structure": "a guess, made by putting other elements into another crystal's structure, and relaxing or resizing it with learned potentials", "slab": {"atoms": 16, "thickness_A": 14.6, "surface_cell": {"a": 4.21, "b": 6.02, "gamma": 69.5}}}, "values": {"surface_energy_J_per_m2": 0.79, "work_function_eV": 4.15, "tensile_surface_stress_averaged_over_directions_N_per_m": 1.8, "outer_atoms_move_out_from_slab_middle_A": {"Sn": -0.13}}, "ground_state": {"method": "r²SCAN", "program": "dft", "energy_above_hull_meV_per_atom": 7, "magnetic_order": "none"}, "run_times": {"this_property": ["The learned potential PET-OMat, first guess at the structure, which DFT may not use (8 atoms): 8 s on 4 vCPUs (Intel Xeon).", "The learned potential PET-OMat, screening and relaxations of candidate slabs, 3 runs (at most 112 atoms): from 27 s (1 face) to 2.1 min (14 faces) on 16 vCPUs, summing to 3.0 min.", "r²SCAN relaxation in a fixed cell, 3 runs (cell with vacuum): from 15 s (16 atoms, 81 k-points, 4 steps) to 35 s (40 atoms, 20 k-points, 5 steps) on 16 vCPUs (AMD EPYC), summing to 81 s.", "r²SCAN single point, 6 runs: from 14 s (8 atoms, 1,521 k-points) to 44 s (8 atoms, 1,240 k-points) on 16 vCPUs (AMD EPYC), summing to 2.8 min.", "Together these used 1.9 vCPU-hours.", "These runs were for 3 cuts of its faces together."]}}